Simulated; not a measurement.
{"series": "Ions by the loss of O from MOI, in the gas", "what_changes": "the central atom, M", "about": "These values are gathered from the members' own records, and the series may have further members that aren't given here. A pair of members is compared in the methods that have both. The methods disagree on it if two put it in opposite orders, each by more than any stated margin, and it's otherwise too close to tell if one is within that margin. Signs are counted likewise. A percentage is null where the mean size is within the margin. Agreement between methods doesn't show that they're right.", "quantities": [{"quantity": "the threshold at 0 K of dissociative attachment, with the electron on what is lost, in eV", "methods_and_checks": ["A threshold is the least energy that an electron has to bring for the parts at rest, with no barrier or resonance calculated, and a negative one means that the step gives out energy. Single points in PySCF, in a triple-zeta basis with diffuse functions (quadruple zeta for CCSD(T)), on ωB97X-D3(BJ) structures, with a shared spin–orbit shift and, unless the value is vertical, zero-point energy. A member may never have been made. Each ion has the lowest form that any start reached. Other isomers weren't searched for, and may lie lower. Thresholds of attachment aren't checked against measurements."], "members": [{"member": "e⁻ + TiOI → TiI + O⁻", "note": "ωB97M-V is 0.46 eV from CCSD(T) for this value, so the main value is unsure. CCSD(T) is unsure, since its triples move it by 0.65 eV for this value.", "ωB97M-V": 5.48, "PBE0-D3(BJ)": 5.45, "r²SCAN-D4": 5.63, "B2GP-PLYP-D3(BJ)": 5.89, "CCSD(T)": 5.94}, {"member": "e⁻ + ZrOI → ZrI + O⁻", "note": "ωB97M-V is 0.36 eV from CCSD(T) for this value, so the main value is unsure. The doublet of ZrI lies too close to its quartet to be sure of its spin.", "ωB97M-V": 6.32, "PBE0-D3(BJ)": 6.26, "r²SCAN-D4": 6.33, "B2GP-PLYP-D3(BJ)": 6.65, "CCSD(T)": 6.68}, {"member": "e⁻ + HfOI → HfI + O⁻", "note": "In the reference determinant of B2GP-PLYP-D3(BJ), HfI is a mixture of spins (⟨S²⟩ is 1.01, against 0.75 for a pure doublet), which makes B2GP-PLYP-D3(BJ) less sure.", "ωB97M-V": 6.0, "PBE0-D3(BJ)": 6.31, "r²SCAN-D4": 6.53, "B2GP-PLYP-D3(BJ)": 6.46, "CCSD(T)": 6.21}, {"member": "e⁻ + TaOI → TaI + O⁻", "note": "The methods disagree on the spin of TaI: the triplet is lower in ωB97M-V, by up to 0.12 eV. The relaxed TaI is taken as the quintet in every method. The singlet of TaOI lies too close to its triplet to be sure of its spin.", "ωB97M-V": 6.77, "PBE0-D3(BJ)": 6.75, "r²SCAN-D4": 6.94, "B2GP-PLYP-D3(BJ)": 7.19, "CCSD(T)": 7.02}, {"member": "e⁻ + WOI → WI + O⁻", "ωB97M-V": 5.91, "PBE0-D3(BJ)": 5.9, "r²SCAN-D4": 6.1, "B2GP-PLYP-D3(BJ)": 6.33, "CCSD(T)": 6.15}, {"member": "e⁻ + RuOI → RuI + O⁻", "note": "ωB97M-V is 0.47 eV from CCSD(T) for this value, so the main value is unsure. The doublet of RuOI lies too close to its quartet to be sure of its spin.", "ωB97M-V": 2.92, "PBE0-D3(BJ)": 3.28, "r²SCAN-D4": 3.72, "B2GP-PLYP-D3(BJ)": 3.54, "CCSD(T)": 3.39}, {"member": "e⁻ + CoOI → CoI + O⁻", "note": "ωB97M-V is 0.71 eV from CCSD(T) for this value, so the main value is unsure.", "ωB97M-V": 2.3, "PBE0-D3(BJ)": 2.68, "r²SCAN-D4": 3.24, "B2GP-PLYP-D3(BJ)": 2.67, "CCSD(T)": 3.01}, {"member": "e⁻ + RhOI → RhI + O⁻", "note": "ωB97M-V is 0.52 eV from CCSD(T) for this value, so the main value is unsure. CCSD(T) is unsure, since its triples move it by 0.63 eV for this value.", "ωB97M-V": 1.95, "PBE0-D3(BJ)": 2.27, "r²SCAN-D4": 2.76, "B2GP-PLYP-D3(BJ)": 2.65, "CCSD(T)": 2.47}, {"member": "e⁻ + IrOI → IrI + O⁻", "note": "The methods disagree on the spin of IrOI: the triplet is lower in PBE0-D3(BJ), by up to 0.02 eV. The relaxed IrOI is taken as the singlet in every method. ωB97M-V is 0.53 eV from CCSD(T) for this value, so the main value is unsure. Its own record has more doubts.", "ωB97M-V": 3.13, "PBE0-D3(BJ)": 3.41, "r²SCAN-D4": 3.79, "B2GP-PLYP-D3(BJ)": 3.7, "CCSD(T)": 3.66}, {"member": "e⁻ + NiOI → NiI + O⁻", "note": "ωB97M-V is 0.39 eV from CCSD(T) for this value, so the main value is unsure.", "ωB97M-V": 1.49, "PBE0-D3(BJ)": 1.85, "r²SCAN-D4": 2.55, "B2GP-PLYP-D3(BJ)": 0.96, "CCSD(T)": 1.88}, {"member": "e⁻ + BOI → BI + O⁻", "ωB97M-V": 7.07, "PBE0-D3(BJ)": 7.14, "r²SCAN-D4": 7.14, "B2GP-PLYP-D3(BJ)": 7.21, "CCSD(T)": 6.97}, {"member": "e⁻ + AlOI → AlI + O⁻", "ωB97M-V": 2.81, "PBE0-D3(BJ)": 2.89, "r²SCAN-D4": 3.17, "B2GP-PLYP-D3(BJ)": 3.11, "CCSD(T)": 3.06}, {"member": "e⁻ + GaOI → GaI + O⁻", "note": "ωB97M-V is 0.37 eV from CCSD(T) for this value, so the main value is unsure.", "ωB97M-V": 1.58, "PBE0-D3(BJ)": 1.71, "r²SCAN-D4": 1.93, "B2GP-PLYP-D3(BJ)": 1.94, "CCSD(T)": 1.95}, {"member": "e⁻ + InOI → InI + O⁻", "ωB97M-V": 0.76, "PBE0-D3(BJ)": 0.84, "r²SCAN-D4": 1.04, "B2GP-PLYP-D3(BJ)": 0.98, "CCSD(T)": 1.02}, {"member": "e⁻ + SiOI → SiI + O⁻", "ωB97M-V": 4.15, "PBE0-D3(BJ)": 4.15, "r²SCAN-D4": 4.34, "B2GP-PLYP-D3(BJ)": 4.27, "CCSD(T)": 4.21}, {"member": "e⁻ + GeOI → GeI + O⁻", "ωB97M-V": 2.58, "PBE0-D3(BJ)": 2.7, "r²SCAN-D4": 2.89, "B2GP-PLYP-D3(BJ)": 2.69, "CCSD(T)": 2.82}, {"member": "e⁻ + SnOI → SnI + O⁻", "ωB97M-V": 1.86, "PBE0-D3(BJ)": 1.95, "r²SCAN-D4": 2.07, "B2GP-PLYP-D3(BJ)": 1.87, "CCSD(T)": 1.93}, {"member": "e⁻ + NOI → NI + O⁻", "ωB97M-V": 3.96, "PBE0-D3(BJ)": 4.06, "r²SCAN-D4": 4.09, "B2GP-PLYP-D3(BJ)": 4.04, "CCSD(T)": 4.02}, {"member": "e⁻ + POI → PI + O⁻", "ωB97M-V": 4.89, "PBE0-D3(BJ)": 4.68, "r²SCAN-D4": 4.73, "B2GP-PLYP-D3(BJ)": 4.83, "CCSD(T)": 4.84}, {"member": "e⁻ + AsOI → AsI + O⁻", "ωB97M-V": 3.44, "PBE0-D3(BJ)": 3.44, "r²SCAN-D4": 3.55, "B2GP-PLYP-D3(BJ)": 3.64, "CCSD(T)": 3.63}], "agreement": {"margin": 0.05, "all methods": {"on_each_member's_sign": {"agree": 20, "disagree": 0}, "on_each_pair's_order": {"agree": 178, "disagree": 8, "too_close_to_tell": 4}}, "PBE0-D3(BJ) against ωB97M-V": {"on_each_member's_sign": {"agree": 20, "disagree": 0}, "on_each_pair's_order": {"agree": 186, "disagree": 1, "too_close_to_tell": 3}, "mean_difference": 0.117, "mean_absolute_difference_as_percent_of_the_mean_size": 4.0, "mean_absolute_difference_in_changes_between_members_as_percent_of_their_mean_size": 8.3}, "r²SCAN-D4 against ωB97M-V": {"on_each_member's_sign": {"agree": 20, "disagree": 0}, "on_each_pair's_order": {"agree": 183, "disagree": 7}, "mean_difference": 0.358, "mean_absolute_difference_as_percent_of_the_mean_size": 9.9, "mean_absolute_difference_in_changes_between_members_as_percent_of_their_mean_size": 16.4}, "B2GP-PLYP-D3(BJ) against ωB97M-V": {"on_each_member's_sign": {"agree": 20, "disagree": 0}, "on_each_pair's_order": {"agree": 183, "disagree": 2, "too_close_to_tell": 5}, "mean_difference": 0.263, "mean_absolute_difference_as_percent_of_the_mean_size": 8.5, "mean_absolute_difference_in_changes_between_members_as_percent_of_their_mean_size": 13.3}, "CCSD(T) against ωB97M-V": {"on_each_member's_sign": {"agree": 20, "disagree": 0}, "on_each_pair's_order": {"agree": 184, "disagree": 1, "too_close_to_tell": 5}, "mean_difference": 0.274, "mean_absolute_difference_as_percent_of_the_mean_size": 7.7, "mean_absolute_difference_in_changes_between_members_as_percent_of_their_mean_size": 10.5}}}, {"quantity": "the threshold at 0 K of dissociative ionisation, in eV", "methods_and_checks": ["A threshold is the least energy that an electron has to bring for the parts at rest, with no barrier or resonance calculated, and a negative one means that the step gives out energy. Single points in PySCF, in a triple-zeta basis with diffuse functions (quadruple zeta for CCSD(T)), on ωB97X-D3(BJ) structures, with a shared spin–orbit shift and, unless the value is vertical, zero-point energy. A member may never have been made. Each ion has the lowest form that any start reached. Other isomers weren't searched for, and may lie lower. The check that follows covers only the members that are marked as within it. On 16 measured thresholds of dissociative ionisation (of halomethanes, three hydrides and three carbonyls), ωB97M-V is off by a mean of 0.25 eV (2.1%), which passes the limit of 3% that was set beforehand, as do its trends."], "members": [{"member": "e⁻ + TiOI → TiI⁺ + O + 2 e⁻", "note": "CCSD(T) is unsure, since its triples move it by 0.76 eV for this value.", "ωB97M-V": 13.78, "PBE0-D3(BJ)": 13.68, "r²SCAN-D4": 14.02, "B2GP-PLYP-D3(BJ)": 14.01, "CCSD(T)": 14.09}, {"member": "e⁻ + ZrOI → ZrI⁺ + O + 2 e⁻", "ωB97M-V": 14.24, "PBE0-D3(BJ)": 14.13, "r²SCAN-D4": 14.37, "B2GP-PLYP-D3(BJ)": 14.37, "CCSD(T)": 14.45}, {"member": "e⁻ + HfOI → HfI⁺ + O + 2 e⁻", "note": "In ωB97M-V, HfI⁺ is a mixture of spins (⟨S²⟩ is 0.43, against 0.00 for a pure singlet), and no energy is corrected for that.", "ωB97M-V": 14.31, "PBE0-D3(BJ)": 14.41, "r²SCAN-D4": 14.66, "B2GP-PLYP-D3(BJ)": 14.58, "CCSD(T)": 14.49}, {"member": "e⁻ + TaOI → TaI⁺ + O + 2 e⁻", "note": "The singlet of TaOI lies too close to its triplet to be sure of its spin.", "ωB97M-V": 15.19, "PBE0-D3(BJ)": 15.09, "r²SCAN-D4": 15.37, "B2GP-PLYP-D3(BJ)": 15.37, "CCSD(T)": 15.28}, {"member": "e⁻ + WOI → WI⁺ + O + 2 e⁻", "ωB97M-V": 15.02, "PBE0-D3(BJ)": 14.89, "r²SCAN-D4": 15.22, "B2GP-PLYP-D3(BJ)": 15.2, "CCSD(T)": 15.09}, {"member": "e⁻ + RuOI → RuI⁺ + O + 2 e⁻", "note": "CCSD(T) is unsure, since its triples move it by 0.60 eV for this value. The doublet of RuOI lies too close to its quartet to be sure of its spin.", "ωB97M-V": 12.39, "PBE0-D3(BJ)": 12.38, "r²SCAN-D4": 12.87, "B2GP-PLYP-D3(BJ)": 12.7, "CCSD(T)": 12.56}, {"member": "e⁻ + CoOI → CoI⁺ + O + 2 e⁻", "note": "ωB97M-V is 0.51 eV from CCSD(T) for this value, so the main value is unsure. CCSD(T) is unsure, since its triples move it by 0.69 eV for this value. Its own record has more doubts.", "ωB97M-V": 12.15, "PBE0-D3(BJ)": 12.17, "r²SCAN-D4": 12.83, "B2GP-PLYP-D3(BJ)": 12.67, "CCSD(T)": 12.66}, {"member": "e⁻ + RhOI → RhI⁺ + O + 2 e⁻", "note": "ωB97M-V is 0.41 eV from CCSD(T) for this value, so the main value is unsure. CCSD(T) is unsure, since its triples move it by 0.82 eV for this value. Its own record has more doubts.", "ωB97M-V": 11.71, "PBE0-D3(BJ)": 11.86, "r²SCAN-D4": 12.37, "B2GP-PLYP-D3(BJ)": 12.32, "CCSD(T)": 12.12}, {"member": "e⁻ + IrOI → IrI⁺ + O + 2 e⁻", "note": "The methods disagree on the spin of IrOI: the triplet is lower in PBE0-D3(BJ), by up to 0.02 eV. The relaxed IrOI is taken as the singlet in every method. CCSD(T) is unsure, since its triples move it by 0.74 eV for this value. Its own record has more doubts.", "ωB97M-V": 13.25, "PBE0-D3(BJ)": 13.28, "r²SCAN-D4": 13.74, "B2GP-PLYP-D3(BJ)": 13.59, "CCSD(T)": 13.53}, {"member": "e⁻ + NiOI → NiI⁺ + O + 2 e⁻", "note": "The methods disagree on the spin of NiI⁺: the singlet is lower in B2GP-PLYP-D3(BJ), by up to 0.43 eV. The relaxed NiI⁺ is taken as the triplet in every method. ωB97M-V is 0.38 eV from CCSD(T) for this value, so the main value is unsure. Its own record has more doubts.", "ωB97M-V": 11.55, "PBE0-D3(BJ)": 11.65, "r²SCAN-D4": 12.16, "B2GP-PLYP-D3(BJ)": 11.61, "CCSD(T)": 11.93}, {"member": "e⁻ + BOI → BI⁺ + O + 2 e⁻", "ωB97M-V": 17.82, "PBE0-D3(BJ)": 17.55, "r²SCAN-D4": 17.54, "B2GP-PLYP-D3(BJ)": 17.63, "CCSD(T)": 17.62}, {"member": "e⁻ + AlOI → AlI⁺ + O + 2 e⁻", "ωB97M-V": 13.05, "PBE0-D3(BJ)": 12.88, "r²SCAN-D4": 13.16, "B2GP-PLYP-D3(BJ)": 13.11, "CCSD(T)": 13.19}, {"member": "e⁻ + GaOI → GaI⁺ + O + 2 e⁻", "ωB97M-V": 12.13, "PBE0-D3(BJ)": 12.11, "r²SCAN-D4": 12.47, "B2GP-PLYP-D3(BJ)": 12.33, "CCSD(T)": 12.43}, {"member": "e⁻ + InOI → InI⁺ + O + 2 e⁻", "ωB97M-V": 10.98, "PBE0-D3(BJ)": 10.92, "r²SCAN-D4": 11.25, "B2GP-PLYP-D3(BJ)": 11.11, "CCSD(T)": 11.18}, {"member": "e⁻ + SiOI → SiI⁺ + O + 2 e⁻", "ωB97M-V": 12.7, "PBE0-D3(BJ)": 12.84, "r²SCAN-D4": 13.19, "B2GP-PLYP-D3(BJ)": 12.8, "CCSD(T)": 12.78}, {"member": "e⁻ + GeOI → GeI⁺ + O + 2 e⁻", "ωB97M-V": 11.25, "PBE0-D3(BJ)": 11.31, "r²SCAN-D4": 11.68, "B2GP-PLYP-D3(BJ)": 11.21, "CCSD(T)": 11.39}, {"member": "e⁻ + SnOI → SnI⁺ + O + 2 e⁻", "ωB97M-V": 10.36, "PBE0-D3(BJ)": 10.34, "r²SCAN-D4": 10.62, "B2GP-PLYP-D3(BJ)": 10.18, "CCSD(T)": 10.3}, {"member": "e⁻ + NOI → NI⁺ + O + 2 e⁻", "note": "In ωB97M-V, NI⁺ is a mixture of spins (⟨S²⟩ is 0.95, against 0.75 for a pure doublet), and no energy is corrected for that.", "ωB97M-V": 15.26, "PBE0-D3(BJ)": 15.33, "r²SCAN-D4": 15.47, "B2GP-PLYP-D3(BJ)": 15.39, "CCSD(T)": 15.04}, {"member": "e⁻ + POI → PI⁺ + O + 2 e⁻", "ωB97M-V": 14.93, "PBE0-D3(BJ)": 14.75, "r²SCAN-D4": 14.94, "B2GP-PLYP-D3(BJ)": 14.78, "CCSD(T)": 14.81}, {"member": "e⁻ + AsOI → AsI⁺ + O + 2 e⁻", "ωB97M-V": 13.33, "PBE0-D3(BJ)": 13.26, "r²SCAN-D4": 13.53, "B2GP-PLYP-D3(BJ)": 13.37, "CCSD(T)": 13.41}], "agreement": {"margin": 0.05, "all methods": {"on_each_member's_sign": {"agree": 20, "disagree": 0}, "on_each_pair's_order": {"agree": 182, "disagree": 3, "too_close_to_tell": 5}}, "PBE0-D3(BJ) against ωB97M-V": {"on_each_member's_sign": {"agree": 20, "disagree": 0}, "on_each_pair's_order": {"agree": 187, "disagree": 0, "too_close_to_tell": 3}, "mean_difference": -0.0285, "mean_absolute_difference_as_percent_of_the_mean_size": 0.7, "mean_absolute_difference_in_changes_between_members_as_percent_of_their_mean_size": 6.4}, "r²SCAN-D4 against ωB97M-V": {"on_each_member's_sign": {"agree": 20, "disagree": 0}, "on_each_pair's_order": {"agree": 186, "disagree": 1, "too_close_to_tell": 3}, "mean_difference": 0.303, "mean_absolute_difference_as_percent_of_the_mean_size": 2.5, "mean_absolute_difference_in_changes_between_members_as_percent_of_their_mean_size": 12.6}, "B2GP-PLYP-D3(BJ) against ωB97M-V": {"on_each_member's_sign": {"agree": 20, "disagree": 0}, "on_each_pair's_order": {"agree": 185, "disagree": 1, "too_close_to_tell": 4}, "mean_difference": 0.146, "mean_absolute_difference_as_percent_of_the_mean_size": 1.5, "mean_absolute_difference_in_changes_between_members_as_percent_of_their_mean_size": 11.2}, "CCSD(T) against ωB97M-V": {"on_each_member's_sign": {"agree": 20, "disagree": 0}, "on_each_pair's_order": {"agree": 184, "disagree": 3, "too_close_to_tell": 3}, "mean_difference": 0.147, "mean_absolute_difference_as_percent_of_the_mean_size": 1.6, "mean_absolute_difference_in_changes_between_members_as_percent_of_their_mean_size": 10.7}}}, {"quantity": "the threshold at 0 K of dissociative attachment, with the electron on what remains, in eV", "methods_and_checks": ["A threshold is the least energy that an electron has to bring for the parts at rest, with no barrier or resonance calculated, and a negative one means that the step gives out energy. Single points in PySCF, in a triple-zeta basis with diffuse functions (quadruple zeta for CCSD(T)), on ωB97X-D3(BJ) structures, with a shared spin–orbit shift and, unless the value is vertical, zero-point energy. A member may never have been made. Each ion has the lowest form that any start reached. Other isomers weren't searched for, and may lie lower. Thresholds of attachment aren't checked against measurements."], "members": [{"member": "e⁻ + TiOI → TiI⁻ + O", "note": "CCSD(T) is unsure, since its triples move it by 0.72 eV for this value.", "ωB97M-V": 5.64, "PBE0-D3(BJ)": 5.71, "r²SCAN-D4": 6.11, "B2GP-PLYP-D3(BJ)": 5.98, "CCSD(T)": 5.88}, {"member": "e⁻ + ZrOI → ZrI⁻ + O", "note": "In the reference determinant of B2GP-PLYP-D3(BJ), ZrI⁻ is a mixture of spins (⟨S²⟩ is 2.24, against 2.00 for a pure triplet), which makes B2GP-PLYP-D3(BJ) less sure.", "ωB97M-V": 6.53, "PBE0-D3(BJ)": 6.58, "r²SCAN-D4": 6.82, "B2GP-PLYP-D3(BJ)": 6.85, "CCSD(T)": 6.66}, {"member": "e⁻ + HfOI → HfI⁻ + O", "ωB97M-V": 6.66, "PBE0-D3(BJ)": 6.75, "r²SCAN-D4": 7.01, "B2GP-PLYP-D3(BJ)": 7.02, "CCSD(T)": 6.78}, {"member": "e⁻ + TaOI → TaI⁻ + O", "note": "The singlet of TaOI lies too close to its triplet to be sure of its spin.", "ωB97M-V": 6.31, "PBE0-D3(BJ)": 6.55, "r²SCAN-D4": 6.92, "B2GP-PLYP-D3(BJ)": 6.76, "CCSD(T)": 6.51}, {"member": "e⁻ + WOI → WI⁻ + O", "note": "The methods disagree on the spin of WI⁻: the septet is lower in PBE0-D3(BJ) and r²SCAN-D4, by up to 0.22 eV. The relaxed WI⁻ is taken as the quintet in every method.", "ωB97M-V": 5.57, "PBE0-D3(BJ)": 5.8, "r²SCAN-D4": 6.18, "B2GP-PLYP-D3(BJ)": 6.07, "CCSD(T)": 5.77}, {"member": "e⁻ + RuOI → RuI⁻ + O", "note": "CCSD(T) is unsure, since its triples move it by 0.66 eV for this value. The doublet of RuOI lies too close to its quartet to be sure of its spin.", "ωB97M-V": 2.94, "PBE0-D3(BJ)": 3.09, "r²SCAN-D4": 3.55, "B2GP-PLYP-D3(BJ)": 3.36, "CCSD(T)": 3.11}, {"member": "e⁻ + CoOI → CoI⁻ + O", "note": "The methods disagree on the spin of CoI⁻: the doublet is lower in B2GP-PLYP-D3(BJ), by up to 0.13 eV. The relaxed CoI⁻ is taken as the quartet in every method. ωB97M-V is 0.53 eV from CCSD(T) for this value, so the main value is unsure.", "ωB97M-V": 2.32, "PBE0-D3(BJ)": 2.5, "r²SCAN-D4": 3.04, "B2GP-PLYP-D3(BJ)": 3.06, "CCSD(T)": 2.86}, {"member": "e⁻ + RhOI → RhI⁻ + O", "note": "ωB97M-V is 0.44 eV from CCSD(T) for this value, so the main value is unsure. In the reference determinant of CCSD(T), RhI⁻ is a mixture of spins (⟨S²⟩ is 1.34, against 0.75 for a pure doublet), which makes CCSD(T) less sure.", "ωB97M-V": 1.75, "PBE0-D3(BJ)": 2.06, "r²SCAN-D4": 2.58, "B2GP-PLYP-D3(BJ)": 2.35, "CCSD(T)": 2.19}, {"member": "e⁻ + IrOI → IrI⁻ + O", "note": "The methods disagree on the spin of IrOI: the triplet is lower in PBE0-D3(BJ), by up to 0.02 eV. The relaxed IrOI is taken as the singlet in every method. CCSD(T) is unsure, since its triples move it by 0.76 eV for this value. Its own record has more doubts.", "ωB97M-V": 2.73, "PBE0-D3(BJ)": 2.84, "r²SCAN-D4": 3.24, "B2GP-PLYP-D3(BJ)": 3.14, "CCSD(T)": 3.03}, {"member": "e⁻ + NiOI → NiI⁻ + O", "note": "The methods disagree on the spin of NiI⁻: the singlet is lower in B2GP-PLYP-D3(BJ), by up to 0.68 eV. The relaxed NiI⁻ is taken as the triplet in every method. In B2GP-PLYP-D3(BJ), NiI⁻ slid away from the electronic state that it started in.", "ωB97M-V": 1.6, "PBE0-D3(BJ)": 1.78, "r²SCAN-D4": 2.39, "B2GP-PLYP-D3(BJ)": 1.84, "CCSD(T)": 1.91}, {"member": "e⁻ + BOI → BI⁻ + O", "ωB97M-V": 7.99, "PBE0-D3(BJ)": 7.76, "r²SCAN-D4": 7.83, "B2GP-PLYP-D3(BJ)": 8.0, "CCSD(T)": 7.81}, {"member": "e⁻ + AlOI → AlI⁻ + O", "ωB97M-V": 3.93, "PBE0-D3(BJ)": 3.66, "r²SCAN-D4": 4.01, "B2GP-PLYP-D3(BJ)": 4.07, "CCSD(T)": 3.97}, {"member": "e⁻ + GaOI → GaI⁻ + O", "ωB97M-V": 2.57, "PBE0-D3(BJ)": 2.52, "r²SCAN-D4": 2.81, "B2GP-PLYP-D3(BJ)": 2.86, "CCSD(T)": 2.84}, {"member": "e⁻ + InOI → InI⁻ + O", "ωB97M-V": 1.55, "PBE0-D3(BJ)": 1.49, "r²SCAN-D4": 1.76, "B2GP-PLYP-D3(BJ)": 1.74, "CCSD(T)": 1.73}, {"member": "e⁻ + SiOI → SiI⁻ + O", "ωB97M-V": 4.2, "PBE0-D3(BJ)": 3.94, "r²SCAN-D4": 4.21, "B2GP-PLYP-D3(BJ)": 4.21, "CCSD(T)": 4.09}, {"member": "e⁻ + GeOI → GeI⁻ + O", "ωB97M-V": 2.59, "PBE0-D3(BJ)": 2.54, "r²SCAN-D4": 2.79, "B2GP-PLYP-D3(BJ)": 2.63, "CCSD(T)": 2.69}, {"member": "e⁻ + SnOI → SnI⁻ + O", "ωB97M-V": 1.86, "PBE0-D3(BJ)": 1.8, "r²SCAN-D4": 1.97, "B2GP-PLYP-D3(BJ)": 1.8, "CCSD(T)": 1.79}, {"member": "e⁻ + NOI → NI⁻ (as loosely held pieces) + O", "note": "NI⁻ has 1 stretched or broken N–I bond (3.10 Å). Without the long bond, its pieces are N (Hirshfeld charge -0.16) and I (Hirshfeld charge -0.84). So this value isn't comparable with an intact ion's. CCSD(T) is unsure, since its triples move it by 0.64 eV for this value.", "ωB97M-V": 3.94, "PBE0-D3(BJ)": 4.09, "r²SCAN-D4": 4.22, "B2GP-PLYP-D3(BJ)": 3.93, "CCSD(T)": 3.95}, {"member": "e⁻ + POI → PI⁻ + O", "ωB97M-V": 4.88, "PBE0-D3(BJ)": 4.67, "r²SCAN-D4": 4.88, "B2GP-PLYP-D3(BJ)": 4.85, "CCSD(T)": 4.79}, {"member": "e⁻ + AsOI → AsI⁻ + O", "ωB97M-V": 3.38, "PBE0-D3(BJ)": 3.36, "r²SCAN-D4": 3.61, "B2GP-PLYP-D3(BJ)": 3.58, "CCSD(T)": 3.53}], "agreement": {"margin": 0.05, "all methods": {"on_each_member's_sign": {"agree": 20, "disagree": 0}, "on_each_pair's_order": {"agree": 180, "disagree": 8, "too_close_to_tell": 2}}, "PBE0-D3(BJ) against ωB97M-V": {"on_each_member's_sign": {"agree": 20, "disagree": 0}, "on_each_pair's_order": {"agree": 180, "disagree": 3, "too_close_to_tell": 7}, "mean_difference": 0.0275, "mean_absolute_difference_as_percent_of_the_mean_size": 3.8, "mean_absolute_difference_in_changes_between_members_as_percent_of_their_mean_size": 9.0}, "r²SCAN-D4 against ωB97M-V": {"on_each_member's_sign": {"agree": 20, "disagree": 0}, "on_each_pair's_order": {"agree": 180, "disagree": 6, "too_close_to_tell": 4}, "mean_difference": 0.35, "mean_absolute_difference_as_percent_of_the_mean_size": 9.3, "mean_absolute_difference_in_changes_between_members_as_percent_of_their_mean_size": 14.6}, "B2GP-PLYP-D3(BJ) against ωB97M-V": {"on_each_member's_sign": {"agree": 20, "disagree": 0}, "on_each_pair's_order": {"agree": 182, "disagree": 4, "too_close_to_tell": 4}, "mean_difference": 0.258, "mean_absolute_difference_as_percent_of_the_mean_size": 6.8, "mean_absolute_difference_in_changes_between_members_as_percent_of_their_mean_size": 11.6}, "CCSD(T) against ωB97M-V": {"on_each_member's_sign": {"agree": 20, "disagree": 0}, "on_each_pair's_order": {"agree": 183, "disagree": 3, "too_close_to_tell": 4}, "mean_difference": 0.147, "mean_absolute_difference_as_percent_of_the_mean_size": 4.9, "mean_absolute_difference_in_changes_between_members_as_percent_of_their_mean_size": 9.3}}}]}